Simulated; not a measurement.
{"formula": "Zr2IrCu", "space_group": "P2_1/m", "property": "optical response and colour of a metal", "method": {"name": "r²SCAN", "program": "dft", "known_error": "In our tests on 21 metals, its reflectance near 633 nm missed the measured one by 4 percentage points in the median, but by 19 to 28 in copper, TiN and AuAl₂, and in an earlier test by 38 in VN."}, "notes": ["The spectrum is that of independent particles, without local fields or spin–orbit coupling. The free electrons' damping isn't calculated, but taken as 0.1 eV. The transitions between bands are smeared by 0.1 eV, and their lifetimes, which would smooth peaks and dips, are left out.", "A reflectance is a flat surface's at normal incidence, and the colour is that of its mirror reflection in daylight. They and ε are means over polarisations. The film is free-standing and has that mean ε, and the sunlight is AM1.5G. The sphere is far smaller than the wavelength, and a value for a range is a mean over photon energy.", "r²SCAN puts the filled d bands of Cu too high, so any transitions from them begin too low, in a true metal by some tenths of an eV.", "The lowest plasmon is taken as the first energy at which ε₁ rises through zero with an ε₂ under 2, or under 5 if that zero is sharp. The strongest peak of energy loss can lie far higher. Over 8 eV ε₁ often grazes zero, so the plasmon can be many eV wide, and another zero could have counted. Its energy hasn't been tested against measurement."], "structure": {"cell": {"a": 5.286, "b": 4.23, "c": 6.677, "beta": 105.03}, "sites": [["Zr", "2e", 0.215, 0.25, 0.4352], ["Zr", "2e", 0.2247, 0.25, 0.9446], ["Ir", "2e", 0.675, 0.25, 0.7842], ["Cu", "2e", 0.6662, 0.25, 0.2923]], "relaxed_in": "r²SCAN", "starting_structure": "a calculated one from the Alexandria database"}, "values": {"unscreened_plasma_energy_of_free_electrons_eV": 2.98, "least_unscreened_plasma_energy_over_polarisations_eV": 2.92, "polarisation_of_plasmon_and_onset": "none, as they are those of the mean ε", "lowest_plasmon_eV": 15.2, "interband_onset_eV": null, "reflectance_percent": {"450 nm": 47, "550 nm": 50, "633 nm": 54, "650 nm": 54}, "permittivity_at_633_nm": {"ε1": 0.16, "ε2": 21}, "interband_ε2": {"0.5 eV": 72, "0.75 eV": 58, "1 eV": 41, "1.25 eV": 33, "1.5 eV": 26, "2 eV": 20, "3 eV": 15, "5 eV": 11}, "colour_CIELAB": {"L*": 76, "a*": 1, "b*": 3, "C*": 3}, "sunlight_absorbed_by_an_opaque_piece_percent": 43, "daylight_through_a_10_nm_film_percent": 25, "width_of_hyperbolic_range_eV": 0.0, "absorption_of_a_small_sphere_in_water_um2_per_um3": {"400 to 700 nm": 14, "700 to 1350 nm": 5.1}, "mean_interband_ε2_from_800_to_2500_nm": 44}, "ground_state": {"method": "r²SCAN", "program": "dft", "energy_above_hull_meV_per_atom": 0, "magnetic_order": "none"}, "notes_on_the_results": {"notes": ["The free electrons' plasma energy is 2.98 eV (3.0 at 32° from c, 3.0 at 47° from a and 2.9 along b). The mean ε₁ first rises through zero at 1.72 eV, but with an ε₂ of 22 that is too damped to count as a plasmon. The lowest zero that is sharp, or has little loss, is the plasmon at 15.20 eV.", "The mean ε₂ of the transitions between bands is already over 1 at 0.3 eV, the lowest energy that is looked at, so no onset is given. A clear window, in which it stays under 1 just above the plasmon, is looked for only where the plasmon lies under 5 eV.", "At 633 nm, by axis, ε is −2.2 + 22i nearly perpendicular to the ab plane, 0.83 + 22i along b and 1.8 + 18i at 6° from a. Depending on the polarisation, the reflectance runs from 48 to 58%, a contrast of 9 points by the unrounded values.", "The absorption of a small sphere of it in water has no strong, clear peak between 0.5 and 5 eV, but rises to 48 μm² per μm³ by 5 eV. The sphere's plasmon needs ε₁ near −3.5 and a small ε₂.", "From 1.45 eV to 2.82 eV, ε₁ is negative for one polarisation and positive for another, and that is the widest of several such stretches. But to count as hyperbolic it has to be larger in size than ε₂ in both, and no such range is 0.05 eV wide. Within that stretch it comes nearest at 2.56 eV, where ε is −2.6 + 17i at 12° from c and 4.2 + 14i at 27° from a."]}, "run_times": {"this_property": ["r²SCAN single point with independent-particle optics (8 atoms, 420 k-points, 210-point k-mesh for the optics, 135 bands, k·p interpolation between the k-points): 2.3 min on 4 vCPUs (AMD EPYC)."]}}